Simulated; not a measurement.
{"formula": "C14H15N3OS2", "space_group": "P-1", "property": "electric field gradients and quadrupole couplings", "method": {"name": "r²SCAN+rVV10", "program": "dft", "known_error": "In our tests on 74 crystals, 83 quadrupole couplings of various elements lay typically 10% from the measured ones, and within 25% four times in five, though small ones can be far off."}, "notes": ["The gradients are for atoms at rest. Vzz is the tensor's principal value of largest size. A coupling is the size of eQVzz/h, for the isotope's tabulated quadrupole moment Q (Stone, IAEA, INDC(NDS)-0833, 2021). A site's number counts its element's sites in the structure's order.", "Our tests had no ²H, and no ¹⁴N in a molecule. Where water or a CH₃, NH₃ or NH₄ group turns, a measured coupling is an average, and can be far smaller.", "The remaining notes are on the crystal's structure and ground state.", "In a crystal of molecules, the gap in r²SCAN+rVV10 was typically 35 to 45% narrower than by G₀W₀ in our tests."], "caution": "Some of these results are doubtful; see the notes after them.", "structure": {"cell": {"a": 4.478, "b": 12.277, "c": 13.276, "alpha": 66.5, "beta": 86.32, "gamma": 88.54}, "sites": [["C", "2i", 0.0406, 0.2871, 0.4105], ["C", "2i", 0.0535, 0.3551, 0.0963], ["C", "2i", 0.184, 0.7973, 0.7378], ["C", "2i", 0.1985, 0.1485, 0.1516], ["C", "2i", 0.1971, 0.7237, 0.1284], ["C", "2i", 0.209, 0.8457, 0.0619], ["C", "2i", 0.2684, 0.3652, 0.5317], ["C", "2i", 0.2631, 0.1508, 0.5838], ["C", "2i", 0.3293, 0.1775, 0.6828], ["C", "2i", 0.3787, 0.6445, 0.1033], ["C", "2i", 0.4098, 0.1918, 0.0567], ["C", "2i", 0.4032, 0.8874, 0.9696], ["C", "2i", 0.4209, 0.3145, 0.9896], ["C", "2i", 0.4575, 0.3032, 0.63], ["H", "2i", 0.0989, 0.584, 0.8859], ["H", "2i", 0.0684, 0.4061, 0.5535], ["H", "2i", 0.0428, 0.6904, 0.2005], ["H", "2i", 0.0674, 0.9071, 0.0834], ["H", "2i", 0.078, 0.0884, 0.6017], ["H", "2i", 0.1198, 0.1751, 0.7307], ["H", "2i", 0.3285, 0.7221, 0.7445], ["H", "2i", 0.3128, 0.8735, 0.7331], ["H", "2i", 0.3097, 0.7003, 0.3985], ["H", "2i", 0.3875, 0.433, 0.4612], ["H", "2i", 0.3699, 0.5501, 0.1542], ["H", "2i", 0.45, 0.3496, 0.6851], ["H", "2i", 0.4163, 0.981, 0.9167], ["H", "2i", 0.4599, 0.1161, 0.5527], ["H", "2i", 0.4827, 0.1125, 0.7356], ["O", "2i", 0.1624, 0.0442, 0.2155], ["N", "2i", 0.0286, 0.2378, 0.1676], ["N", "2i", 0.1821, 0.2682, 0.5011], ["N", "2i", 0.2381, 0.3952, 0.0113], ["S", "2i", -0.0071, 0.1524, 0.3917], ["S", "2i", 0.0781, 0.5798, 0.6741]], "relaxed_in": "r²SCAN+rVV10", "starting_structure": "a measured one from the Crystallography Open Database"}, "values": {"sites": {"C1": {"Vzz_1e21_V_per_m2": 1.98, "asymmetry": 0.78}, "C2": {"Vzz_1e21_V_per_m2": -3.76, "asymmetry": 0.52}, "C3": {"Vzz_1e21_V_per_m2": -3.24, "asymmetry": 0.83}, "C4": {"Vzz_1e21_V_per_m2": 2.94, "asymmetry": 0.99}, "C5": {"Vzz_1e21_V_per_m2": 3.38, "asymmetry": 0.13}, "C6": {"Vzz_1e21_V_per_m2": 2.86, "asymmetry": 0.11}, "C7": {"Vzz_1e21_V_per_m2": 3.54, "asymmetry": 0.15}, "C8": {"Vzz_1e21_V_per_m2": 3.47, "asymmetry": 0.14}, "C9": {"Vzz_1e21_V_per_m2": 1.05, "asymmetry": 0.9}, "C10": {"Vzz_1e21_V_per_m2": 3.03, "asymmetry": 0.18}, "C11": {"Vzz_1e21_V_per_m2": 1.81, "asymmetry": 0.58}, "C12": {"Vzz_1e21_V_per_m2": 3.15, "asymmetry": 0.17}, "C13": {"Vzz_1e21_V_per_m2": 2.64, "asymmetry": 0.9}, "C14": {"Vzz_1e21_V_per_m2": 0.79, "asymmetry": 0.8}, "H1": {"Vzz_1e21_V_per_m2": 2.66, "asymmetry": 0.1, "isotope": "2H", "quadrupole_coupling_size_MHz": 0.184, "highest_NQR_line_MHz": 0.142}, "H2": {"Vzz_1e21_V_per_m2": 2.66, "asymmetry": 0.05, "isotope": "2H", "quadrupole_coupling_size_MHz": 0.184, "highest_NQR_line_MHz": 0.14}, "H3": {"Vzz_1e21_V_per_m2": 2.87, "asymmetry": 0.05, "isotope": "2H", "quadrupole_coupling_size_MHz": 0.198, "highest_NQR_line_MHz": 0.151}, "H4": {"Vzz_1e21_V_per_m2": 2.86, "asymmetry": 0.07, "isotope": "2H", "quadrupole_coupling_size_MHz": 0.198, "highest_NQR_line_MHz": 0.152}, "H5": {"Vzz_1e21_V_per_m2": 2.66, "asymmetry": 0.06, "isotope": "2H", "quadrupole_coupling_size_MHz": 0.184, "highest_NQR_line_MHz": 0.141}, "H6": {"Vzz_1e21_V_per_m2": 2.77, "asymmetry": 0.02, "isotope": "2H", "quadrupole_coupling_size_MHz": 0.191, "highest_NQR_line_MHz": 0.144}, "H7": {"Vzz_1e21_V_per_m2": 2.61, "asymmetry": 0.09, "isotope": "2H", "quadrupole_coupling_size_MHz": 0.181, "highest_NQR_line_MHz": 0.14}, "H8": {"Vzz_1e21_V_per_m2": 2.69, "asymmetry": 0.07, "isotope": "2H", "quadrupole_coupling_size_MHz": 0.186, "highest_NQR_line_MHz": 0.142}, "H9": {"Vzz_1e21_V_per_m2": 2.79, "asymmetry": 0.01, "isotope": "2H", "quadrupole_coupling_size_MHz": 0.193, "highest_NQR_line_MHz": 0.145}, "H10": {"Vzz_1e21_V_per_m2": 2.69, "asymmetry": 0.06, "isotope": "2H", "quadrupole_coupling_size_MHz": 0.186, "highest_NQR_line_MHz": 0.142}, "H11": {"Vzz_1e21_V_per_m2": 2.83, "asymmetry": 0.05, "isotope": "2H", "quadrupole_coupling_size_MHz": 0.196, "highest_NQR_line_MHz": 0.149}, "H12": {"Vzz_1e21_V_per_m2": 2.78, "asymmetry": 0.0, "isotope": "2H", "quadrupole_coupling_size_MHz": 0.192, "highest_NQR_line_MHz": 0.144}, "H13": {"Vzz_1e21_V_per_m2": 2.88, "asymmetry": 0.05, "isotope": "2H", "quadrupole_coupling_size_MHz": 0.199, "highest_NQR_line_MHz": 0.151}, "H14": {"Vzz_1e21_V_per_m2": 2.61, "asymmetry": 0.05, "isotope": "2H", "quadrupole_coupling_size_MHz": 0.18, "highest_NQR_line_MHz": 0.137}, "H15": {"Vzz_1e21_V_per_m2": 2.7, "asymmetry": 0.0, "isotope": "2H", "quadrupole_coupling_size_MHz": 0.187, "highest_NQR_line_MHz": 0.14}, "O": {"Vzz_1e21_V_per_m2": -14.6, "asymmetry": 0.24, "isotope": "17O", "quadrupole_coupling_size_MHz": 9.04, "highest_NQR_line_MHz": 2.68}, "N1": {"Vzz_1e21_V_per_m2": -5.91, "asymmetry": 0.27, "Vzz_axis": "at 90° to its shortest bond (to C)", "isotope": "14N", "quadrupole_coupling_size_MHz": 2.92, "highest_NQR_line_MHz": 2.39}, "N2": {"Vzz_1e21_V_per_m2": -7.47, "asymmetry": 0.03, "Vzz_axis": "at 90° to its shortest bond (to C)", "isotope": "14N", "quadrupole_coupling_size_MHz": 3.69, "highest_NQR_line_MHz": 2.79}, "N3": {"Vzz_1e21_V_per_m2": -8.23, "asymmetry": 0.03, "Vzz_axis": "at 56° to its shortest bond (to C)", "isotope": "14N", "quadrupole_coupling_size_MHz": 4.07, "highest_NQR_line_MHz": 3.08}, "S1": {"Vzz_1e21_V_per_m2": -21.5, "asymmetry": 0.81, "isotope": "33S", "quadrupole_coupling_size_MHz": 36.1, "highest_NQR_line_MHz": 19.9}, "S2": {"Vzz_1e21_V_per_m2": 19.6, "asymmetry": 0.87, "isotope": "33S", "quadrupole_coupling_size_MHz": 32.9, "highest_NQR_line_MHz": 18.4}}}, "ground_state": {"method": "r²SCAN+rVV10", "program": "dft", "energy_above_hull_meV_per_atom": 184, "magnetic_order": "none"}, "notes_on_the_results": {"notes": ["By Löwdin's projections, N1's p orbital along the axis of Vzz holds 1.50 electrons, and the two across it 1.20 each on average; N2's p orbital along the axis of Vzz holds 1.52 electrons, and the two across it 1.18 each on average; N3's p orbital along the axis of Vzz holds 1.59 electrons, and the two across it 1.17 each on average. These counts move charge from anions to cations, so they compare only between sites with like neighbours, and to about 0.03 electron. In our tests such counts followed large changes of a gradient, but not always those of about 10%.", "Where the asymmetry is near 1, Vzz's sign and axis say little.", "The remaining notes are on the crystal's structure and ground state.", "Its volume ends 6% smaller than in the measured structure from which it began. The calculation leaves out thermal and zero-point expansion."]}, "run_times": {"this_property": ["r²SCAN+rVV10 single point with electric field gradients (70 atoms, 72 k-points): 33 s on 16 vCPUs (AMD EPYC).", "r²SCAN+rVV10 single point (70 atoms, 72 k-points): 44 s on 16 vCPUs (AMD EPYC).", "Together these used 21 vCPU-minutes."]}}